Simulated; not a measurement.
{"material": "CuAu(101) on Al-ended V₂AlC(0001) (211 MAX structure)", "family": "metal films on conducting carbides and nitrides", "design": {"metal": "CuAu(101)", "substrate": "V2AlC(0001):Al"}, "interface": "CuAu(101) on Al-ended V₂AlC(0001) (211 MAX structure)", "metal_structure": "L1₀", "model": "A clean film on a clean face, at 0 K. It is strained to a common cell with at least six of its atoms to a layer, and never to a smaller one or a multiple of that, even where the two lattices match, so it usually meets the face at many different sites. The work of adhesion is the work to part them, or twice the metal's surface energy if that is less. The contact angle follows from it by the Young–Dupré equation.", "method": "r²SCAN+rVV10 with PAW at 450 eV, in the DFT code. The learned potential PET-MAD searched for the face's reconstruction and the film's placing, and DFT relaxed the lowest that it found, with the ceramic's lower half held and the film's outer layers rigid. There is no dipole correction. Each material's crystal and surface energy, and an insulator's band edges, were calculated once beforehand, and aren't among this design's timed runs.", "check_against_measurements": {"summary": "The work of adhesion was compared with published wetting, mostly read at second hand (Samsonov 1980, Xiao 1996, Nicholas 1998, Frage 2002, and others). Nearly all is of liquid drops, whose works were divided by 0.78, the median ratio of the liquids' measured tensions to the calculated surface energies. Only six pairs on these crystals were scored, too few for a verdict. Changes between Ag, Cu, Co and Ni on TiN were 0.89 J/m² off, against 1.68 for predicting none. The one change of substrate was 2.7 J/m² off, against a single doubtful angle for Co on ZrN, so the least change is supported only for a change of metal. On TiN and TiC, Ag, Cu, Co and Sn came out 0.5 to 1.2 J/m² too high. Pairs that reacted in the laboratory or were disputed were left out, though some are allowed here, such as Co on TiC. The angle was not scored, and the height is unchecked. Those six are all on the rock salt structure. Two that were found later, Cu on Mo₂C and Ag on Ti₂SnC, were missed by 0.1 and 0.2 J/m². The second was calculated to wet fully, so its value is just twice silver's surface energy. The other structures are unchecked, as are films of Sb, Bi and compounds.", "properties": {"work of adhesion": {"bar": "missed, with an error in a change of 1.30 J/m² where at most 0.45 was allowed, on 4 independent changes where 8 were needed", "least_change_taken_as_resolved": "1.5 J/m²"}}}, "warnings": ["This face's ending names its highest atoms, or an ionic crystal's highest cation, which needn't make up its whole outer plane.", "The film is perfectly ordered, and none of its elements is let gather at a face. Its contact angle is only formal."], "work_of_adhesion_J_per_m2": 2.81, "work_to_part_J_per_m2": 3.26, "work_to_part_before_sides_relax_J_per_m2": 3.48, "work_to_part_by_PET_MAD_J_per_m2": 2.55, "given_back_as_sides_relax_J_per_m2": {"film": 0.19, "ceramic": 0.03}, "contact_angle_degrees": 0, "metal_surface_energy_J_per_m2": 1.41, "ceramic_surface_energy_mean_of_both_faces_J_per_m2": 2.72, "first_layer_above_highest_ceramic_atom_angstrom": 2.04, "first_layer_to_nearest_ceramic_atom": {"Au–Al": {"least_angstrom": 2.47, "mean_angstrom": 2.55, "film_atoms": 6, "film_atoms_near_the_least": 6, "near_means_within_angstrom": 0.35}, "Au–V": {"least_angstrom": 4.18, "mean_angstrom": 4.35, "film_atoms": 6, "film_atoms_near_the_least": 6, "near_means_within_angstrom": 0.35}, "Au–C": {"least_angstrom": 5.4, "mean_angstrom": 5.52, "film_atoms": 6, "film_atoms_near_the_least": 6, "near_means_within_angstrom": 0.35}, "Cu–Al": {"least_angstrom": 2.43, "mean_angstrom": 2.51, "film_atoms": 6, "film_atoms_near_the_least": 6, "near_means_within_angstrom": 0.35}, "Cu–V": {"least_angstrom": 4.1, "mean_angstrom": 4.32, "film_atoms": 6, "film_atoms_near_the_least": 5, "near_means_within_angstrom": 0.35}, "Cu–C": {"least_angstrom": 5.31, "mean_angstrom": 5.47, "film_atoms": 6, "film_atoms_near_the_least": 6, "near_means_within_angstrom": 0.35}}, "in_the_top_angstrom_of_a_cell_of_the_bare_face": "1 Al", "area_angstrom2": 79.0, "film_principal_strains": [0.0608, -0.0382], "angle_as_laid_between_film_shortest_in_plane_bond_and_face_shortest_repeat_degrees": 13.9, "k_mesh": [4, 3, 1], "crystals": ["V₂AlC is indexed in P63/mmc, with a = 2.880 Å, c = 13.098 Å, as DFT relaxed it. It started from the Materials Project's entry mp-1025497, which PET-MAD relaxed first.", "CuAu is indexed in P4/mmm, with a = 2.845 Å, c = 3.533 Å, as DFT relaxed it. It started from the Crystallography Open Database's entry 9004223, which PET-MAD relaxed first."], "structure_relaxed_by_PET_MAD": {"cell_angstrom": [[-5.76, 4.988, 0.0], [-7.2, -7.482, 0.0], [0.0, 0.0, 30.762]], "elements": ["Al", "Al", "Al", "Al", "Al", "Al", "Al", "Al", "Al", "Al", "Al", "V", "V", "V", "V", "V", "V", "V", "V", "V", "V", "V", "C", "C", "C", "C", "C", "C", "C", "C", "C", "C", "C", "V", "V", "V", "V", "V", "V", "V", "V", "V", "V", "V", "Al", "Al", "Al", "Al", "Al", "Al", "Al", "Al", "Al", "Al", "Al", "V", "V", "V", "V", "V", "V", "V", "V", "V", "V", "V", "C", "C", "C", "C", "C", "C", "C", "C", "C", "C", "C", "V", "V", "V", "V", "V", "V", "V", "V", "V", "V", "V", "Cu", "Cu", "Cu", "Cu", "Cu", "Cu", "Au", "Au", "Au", "Au", "Au", "Au", "Cu", "Cu", "Cu", "Cu", "Cu", "Cu", "Au", "Au", "Au", "Au", "Au", "Au", "Cu", "Cu", "Cu", "Cu", "Cu", "Cu", "Au", "Au", "Au", "Au", "Au", "Au", "Cu", "Cu", "Cu", "Cu", "Cu", "Cu", "Au", "Au", "Au", "Au", "Au", "Au"], "positions_angstrom": [[-10.119, -4.184, 16.449], [-8.57, -1.67, 16.428], [-7.256, 0.862, 16.399], [-1.448, 0.896, 16.508], [-7.126, -4.214, 16.496], [-5.846, -1.717, 16.377], [-4.402, 0.794, 16.428], [-11.446, -1.713, 16.448], [-4.242, -4.15, 16.365], [-2.93, -1.601, 16.405], [-5.75, 3.326, 16.433], [-8.629, -3.34, 14.311], [-7.202, -0.823, 14.27], [-5.774, 1.661, 14.282], [-7.188, -5.831, 14.319], [-5.755, -3.338, 14.283], [-4.337, -0.834, 14.281], [-2.887, 1.651, 14.31], [-10.061, -0.841, 14.296], [-8.638, 1.681, 14.263], [-1.442, -0.826, 14.29], [-11.516, -3.335, 14.298], [-10.074, -2.506, 13.173], [-8.643, 0.002, 13.147], [-7.2, 2.503, 13.147], [-8.638, -5.0, 13.184], [-7.202, -2.501, 13.162], [-5.765, 0.002, 13.144], [-4.322, 2.489, 13.167], [-5.757, -5.002, 13.168], [-4.327, -2.494, 13.145], [-2.885, -0.0, 13.164], [0.002, -0.003, 13.171], [-10.074, -4.167, 12.042], [-8.643, -1.677, 12.031], [-7.203, 0.832, 12.017], [-1.438, 0.831, 12.04], [-7.205, -4.171, 12.039], [-5.768, -1.67, 12.022], [-4.318, 0.832, 12.028], [-11.519, -1.672, 12.038], [-4.326, -4.167, 12.025], [-2.882, -1.658, 12.022], [-5.756, 3.327, 12.03], [-8.64, -3.325, 9.853], [-7.2, -0.831, 9.853], [-5.76, 1.663, 9.853], [-7.2, -5.82, 9.853], [-5.76, -3.325, 9.853], [-4.32, -0.831, 9.853], [-2.88, 1.663, 9.853], [-10.08, -0.831, 9.853], [-8.64, 1.663, 9.853], [-1.44, -0.831, 9.853], [-11.52, -3.325, 9.853], [-10.082, -4.155, 7.694], [-8.642, -1.661, 7.694], [-7.202, 0.833, 7.694], [-1.442, 0.833, 7.694], [-7.202, -4.155, 7.694], [-5.762, -1.661, 7.694], [-4.322, 0.833, 7.694], [-11.522, -1.661, 7.694], [-4.322, -4.155, 7.694], [-2.882, -1.661, 7.694], [-5.762, 3.327, 7.694], [-10.082, -2.492, 6.545], [-8.642, 0.002, 6.545], [-7.202, 2.496, 6.545], [-8.642, -4.986, 6.545], [-7.202, -2.492, 6.545], [-5.762, 0.002, 6.545], [-4.322, 2.496, 6.545], [-5.762, -4.986, 6.545], [-4.322, -2.492, 6.545], [-2.882, 0.002, 6.545], [-0.002, 0.002, 6.545], [-8.642, -3.323, 5.5], [-7.202, -0.829, 5.5], [-5.762, 1.665, 5.5], [-7.202, -5.817, 5.5], [-5.762, -3.323, 5.5], [-4.322, -0.829, 5.5], [-2.882, 1.665, 5.5], [-10.082, -0.829, 5.5], [-8.642, 1.665, 5.5], [-1.442, -0.829, 5.5], [-11.522, -3.323, 5.5], [-19.77, -8.796, 18.641], [-15.865, -5.46, 18.436], [-11.568, -3.827, 18.633], [-20.088, -5.068, 18.479], [-15.013, -7.735, 18.634], [-16.266, -1.502, 18.669], [-14.338, -3.261, 18.486], [-18.118, -6.725, 18.674], [-13.126, -5.904, 18.527], [-14.535, 0.372, 18.592], [-17.058, -9.379, 18.626], [-17.776, -3.631, 18.596], [-14.287, -1.422, 20.716], [-17.862, -5.149, 20.833], [-13.483, -4.289, 20.804], [-22.224, -5.868, 20.864], [-17.138, -7.961, 20.869], [-18.522, -2.225, 20.823], [-11.736, -2.372, 20.891], [-15.261, -6.164, 20.859], [-16.758, -0.3, 20.88], [-19.766, -6.975, 20.867], [-20.346, -4.064, 20.878], [-16.025, -3.295, 20.855], [-19.086, -8.377, 23.046], [-15.486, -4.636, 23.046], [-11.166, -3.804, 23.046], [-19.806, -5.467, 23.046], [-14.766, -7.546, 23.046], [-16.206, -1.726, 23.046], [-13.686, -2.765, 23.046], [-17.286, -6.507, 23.046], [-12.966, -5.675, 23.046], [-21.606, -7.338, 23.046], [-16.566, -9.416, 23.046], [-18.006, -3.597, 23.046], [-13.586, -1.222, 25.262], [-17.186, -4.963, 25.262], [-12.866, -4.132, 25.262], [-21.505, -5.794, 25.262], [-16.466, -7.873, 25.262], [-17.906, -2.053, 25.262], [-18.266, -9.744, 25.262], [-14.666, -6.002, 25.262], [-16.106, -0.183, 25.262], [-18.986, -6.834, 25.262], [-19.705, -3.924, 25.262], [-15.386, -3.092, 25.262]]}, "structure_relaxed_by_DFT": {"cell_angstrom": [[-5.76, 4.988, 0.0], [-7.2, -7.482, 0.0], [0.0, 0.0, 30.762]], "elements": ["Al", "Al", "Al", "Al", "Al", "Al", "Al", "Al", "Al", "Al", "Al", "V", "V", "V", "V", "V", "V", "V", "V", "V", "V", "V", "C", "C", "C", "C", "C", "C", "C", "C", "C", "C", "C", "V", "V", "V", "V", "V", "V", "V", "V", "V", "V", "V", "Al", "Al", "Al", "Al", "Al", "Al", "Al", "Al", "Al", "Al", "Al", "V", "V", "V", "V", "V", "V", "V", "V", "V", "V", "V", "C", "C", "C", "C", "C", "C", "C", "C", "C", "C", "C", "V", "V", "V", "V", "V", "V", "V", "V", "V", "V", "V", "Cu", "Cu", "Cu", "Cu", "Cu", "Cu", "Au", "Au", "Au", "Au", "Au", "Au", "Cu", "Cu", "Cu", "Cu", "Cu", "Cu", "Au", "Au", "Au", "Au", "Au", "Au", "Cu", "Cu", "Cu", "Cu", "Cu", "Cu", "Au", "Au", "Au", "Au", "Au", "Au", "Cu", "Cu", "Cu", "Cu", "Cu", "Cu", "Au", "Au", "Au", "Au", "Au", "Au"], "positions_angstrom": [[-10.091, -4.172, 16.38], [-8.56, -1.68, 16.379], [-7.242, 0.869, 16.348], [-1.434, 0.897, 16.467], [-7.123, -4.219, 16.448], [-5.844, -1.719, 16.325], [-4.396, 0.81, 16.364], [-11.428, -1.709, 16.399], [-4.24, -4.164, 16.312], [-2.935, -1.569, 16.37], [-5.739, 3.33, 16.373], [-8.628, -3.343, 14.268], [-7.204, -0.823, 14.231], [-5.772, 1.66, 14.241], [-7.192, -5.841, 14.282], [-5.758, -3.34, 14.241], [-4.337, -0.84, 14.24], [-2.883, 1.644, 14.272], [-10.063, -0.847, 14.252], [-8.642, 1.676, 14.231], [-1.44, -0.832, 14.257], [-11.517, -3.343, 14.256], [-10.071, -2.511, 13.139], [-8.642, 0.002, 13.117], [-7.201, 2.5, 13.119], [-8.635, -5.005, 13.152], [-7.2, -2.502, 13.13], [-5.764, -0.0, 13.114], [-4.316, 2.484, 13.132], [-5.757, -5.006, 13.138], [-4.327, -2.498, 13.113], [-2.884, -0.006, 13.134], [0.005, -0.008, 13.139], [-10.072, -4.169, 12.01], [-8.64, -1.674, 11.999], [-7.202, 0.834, 11.992], [-1.436, 0.827, 12.011], [-7.2, -4.173, 12.008], [-5.766, -1.668, 11.993], [-4.317, 0.829, 12.001], [-11.517, -1.673, 12.01], [-4.324, -4.165, 11.996], [-2.882, -1.66, 11.996], [-5.756, 3.326, 12.002], [-8.64, -3.325, 9.853], [-7.2, -0.831, 9.853], [-5.76, 1.663, 9.853], [-7.2, -5.82, 9.853], [-5.76, -3.325, 9.853], [-4.32, -0.831, 9.853], [-2.88, 1.663, 9.853], [-10.08, -0.831, 9.853], [-8.64, 1.663, 9.853], [-1.44, -0.831, 9.853], [-11.52, -3.325, 9.853], [-10.082, -4.155, 7.694], [-8.642, -1.661, 7.694], [-7.202, 0.833, 7.694], [-1.442, 0.833, 7.694], [-7.202, -4.155, 7.694], [-5.762, -1.661, 7.694], [-4.322, 0.833, 7.694], [-11.522, -1.661, 7.694], [-4.322, -4.155, 7.694], [-2.882, -1.661, 7.694], [-5.762, 3.327, 7.694], [-10.082, -2.492, 6.545], [-8.642, 0.002, 6.545], [-7.202, 2.496, 6.545], [-8.642, -4.986, 6.545], [-7.202, -2.492, 6.545], [-5.762, 0.002, 6.545], [-4.322, 2.496, 6.545], [-5.762, -4.986, 6.545], [-4.322, -2.492, 6.545], [-2.882, 0.002, 6.545], [-0.002, 0.002, 6.545], [-8.642, -3.323, 5.5], [-7.202, -0.829, 5.5], [-5.762, 1.665, 5.5], [-7.202, -5.817, 5.5], [-5.762, -3.323, 5.5], [-4.322, -0.829, 5.5], [-2.882, 1.665, 5.5], [-10.082, -0.829, 5.5], [-8.642, 1.665, 5.5], [-1.442, -0.829, 5.5], [-11.522, -3.323, 5.5], [-19.792, -8.74, 18.549], [-15.814, -5.509, 18.322], [-11.553, -3.77, 18.513], [-20.063, -5.08, 18.438], [-14.923, -7.758, 18.534], [-16.204, -1.523, 18.574], [-14.294, -3.28, 18.433], [-18.116, -6.702, 18.604], [-13.062, -5.903, 18.459], [-14.554, 0.411, 18.536], [-17.04, -9.328, 18.581], [-17.712, -3.646, 18.501], [-14.3, -1.405, 20.628], [-17.883, -5.13, 20.759], [-13.498, -4.294, 20.732], [-22.256, -5.853, 20.797], [-17.176, -7.938, 20.803], [-18.533, -2.239, 20.733], [-11.764, -2.361, 20.789], [-15.273, -6.168, 20.76], [-16.778, -0.292, 20.77], [-19.787, -6.951, 20.779], [-20.384, -4.047, 20.8], [-16.022, -3.29, 20.771], [-19.085, -8.365, 22.934], [-15.485, -4.624, 22.934], [-11.165, -3.792, 22.934], [-19.805, -5.455, 22.934], [-14.765, -7.534, 22.934], [-16.205, -1.714, 22.934], [-13.685, -2.753, 22.934], [-17.285, -6.494, 22.934], [-12.965, -5.663, 22.934], [-21.605, -7.326, 22.934], [-16.565, -9.404, 22.934], [-18.005, -3.585, 22.934], [-13.585, -1.21, 25.15], [-17.185, -4.951, 25.15], [-12.865, -4.12, 25.15], [-21.505, -5.782, 25.15], [-16.465, -7.861, 25.15], [-17.905, -2.041, 25.15], [-18.265, -9.731, 25.15], [-14.665, -5.99, 25.15], [-16.105, -0.17, 25.15], [-18.985, -6.822, 25.15], [-19.705, -3.912, 25.15], [-15.385, -3.08, 25.15]]}, "work_of_adhesion_is_capped": "The calculated work to part is larger than the metal's own work of cohesion, so the work of adhesion is the latter. The work to part is the interface's, and a margin of under about 0.1 J/m² doesn't settle which would break first.", "run_times": ["search of a film's placings with PET-MAD (136 atoms): 81 s on 16 vCPUs (AMD EPYC).", "r²SCAN+rVV10 relaxation of a slab, 5 runs (48 to 136 atoms): 77 to 851 s each on 16 vCPUs (AMD EPYC, Intel Xeon)."]}